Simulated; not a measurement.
{"formula": "Ba2CeScO6", "space_group": "I4/m", "property": "relaxed structure and formation energy", "method": {"name": "r²SCAN", "program": "dft", "known_error": "On oxides and halides in our tests, it missed measured formation enthalpies by 0.07 eV per atom and volumes by 1% on average. Its competing phases and elements may have used any of our builds. Put on one zero, their energies agreed within 0.13 meV per atom in nine of ten, but about one magnetic run in fifty ended in another state."}, "notes": ["A learned potential took the relaxation's first steps, and DFT finished it. No distortion of lower symmetry was looked for, except any that an order of spins or orbitals brings, so the crystal may be unstable against one.", "The hull is built from a list of measured and predicted phases of these elements, in the same method. Most of those were relaxed by a learned potential and then loosely by DFT, which in a few left the potential's cell as it was.", "In our tests the cohesive energies of 22 transition metals missed by 0.4 eV per atom on average, and a compound carries its elements' errors in proportion.", "The states at the Fermi level are averaged over about 0.1 eV.", "A label such as O1 counts that element's sites, in the structure's order.", "The formation energy is relative to bcc Ba, fcc Ce, hcp Sc (ferromagnetic in r²SCAN, unlike the real metal; the moments lower that metal by about 40 meV per Sc atom) and O₂ molecules.", "r²SCAN leaves the 4f electron of trivalent Ce at the Fermi level, which can make an insulator a metal. A partly filled 4f shell has several states in r²SCAN, and a calculation can end in one that is up to 0.1 eV per atom above the lowest.", "Without a U, r²SCAN can turn an insulating oxide or halide with moments into a metal.", "r²SCAN can give a metal moments that are too large, or that the real one lacks, and can choose the wrong order."], "values": {"formation_energy_eV_per_atom": -3.216, "energy_above_hull_meV_per_atom": 72, "cohesive_energy_eV_per_atom": 6.13, "band_gap_eV": 0.0, "states_at_fermi_level_per_eV_per_atom": 0.55, "unenhanced_sommerfeld_coefficient_mJ_per_K2_per_mol_of_atoms": 1.29, "density_g_per_cm3": 5.87, "volume_Å3_per_atom": 15.73, "magnetic_order": "ferromagnetic", "kind_of_order_is_decided_in_this_method": true, "net_moment_μB_per_formula_unit": 1.0, "dimensions_of_bonding": 3, "is_polar": false, "nearest_neighbours_Å": {"Sc–O": 2.1, "Ce–O": 2.21, "Ba–O": 2.82}, "neighbours": {"Ba": "12 O (4 at 2.82, 4 at 3.02 and 4 at 3.27 Å) [BaO₁₂ cuboctahedron]", "Ce": "6 O (2 at 2.21 and 4 at 2.22 Å) [CeO₆ octahedron]", "Sc": "6 O at 2.10 Å [ScO₆ octahedron]", "O1": "1 Sc at 2.10 Å, 1 Ce at 2.21 Å and 4 Ba at 3.02 Å", "O2": "1 Sc at 2.10 Å, 1 Ce at 2.22 Å and 4 Ba (2 at 2.82 and 2 at 3.27 Å)"}, "shortest_distances_of_other_pairs_Å": {"Ba–Ce": 3.71, "Ba–Sc": 3.71}, "lowest_mixture_of_other_formulas": [{"formula": "BaCeO3", "space_group": "Pnma", "share_of_atoms": 0.5, "formation_energy_eV_per_atom": -3.428, "structure_is_from": "the Materials Project"}, {"formula": "BaSc2O4", "space_group": "C2/c", "share_of_atoms": 0.35, "formation_energy_eV_per_atom": -3.602, "structure_is_from": "the Materials Project"}, {"formula": "BaO2", "space_group": "I4/mmm", "share_of_atoms": 0.15, "formation_energy_eV_per_atom": -2.087, "structure_is_from": "the Materials Project"}], "energy_above_that_mixture_meV_per_atom": 72}, "structure": {"cell": {"a": 6.04, "c": 8.622}, "sites": [["Ba", "4d", 0, 0.5, 0.25], ["Ce", "2a", 0, 0, 0], ["Sc", "2b", 0, 0, 0.5], ["O", "4e", 0, 0, 0.2562], ["O", "8h", 0.2189, 0.2946, 0]], "relaxed_in": "r²SCAN", "before_relaxation": {"source": "a calculated one from the Alexandria database", "space_group": "I4/m", "cell": {"a": 6.1, "c": 8.697}, "sites": [["Ba", "4d", 0, 0.5, 0.25], ["Ce", "2a", 0, 0, 0], ["Sc", "2b", 0, 0, 0.5], ["O", "4e", 0, 0, 0.2561], ["O", "8h", 0.2202, 0.2925, 0]]}}, "notes_on_the_results": {"notes": ["Through its 12 O, Ba shares faces with 6 Ba, 4 Ce and 4 Sc, and corners with 12 Ba. Through its 6 O, Ce shares faces with 8 Ba, and corners with 6 Sc. Through its 6 O, Sc shares faces with 8 Ba, and corners with 6 Ce.", "Another structure of this formula, one built by analogy with a form of Ba₂ScUO₆, in space group Fm-3m, lies 6 meV per atom above the crystal."]}, "run_times": {"relaxation_and_ground_state": ["The learned potential PET-MAD, first guess at the structure, which DFT may not use (10 atoms): 13 s on 4 vCPUs (AMD EPYC).", "r²SCAN single point, 7 runs (10 atoms): from 11 s (6×6×6 k-mesh, light settings) to 31 s (6×6×6 k-mesh, spin-polarised, light settings) on 4 vCPUs (Intel Xeon), summing to 2.3 min.", "r²SCAN single point, 13 runs (spin-polarised): from 14 s to 48 s (both of those: 20 atoms, 100 k-points, light settings) on 16 vCPUs (Intel Xeon), summing to 5.4 min.", "r²SCAN relaxation (10 atoms, 6×6×6 k-mesh, spin-polarised, 6 steps): 17 s on 16 vCPUs (Intel Xeon).", "r²SCAN single point with band energies, 3 runs (10 atoms, 8×8×8 k-mesh, spin-polarised): from 17 s (bands at 29 k-points) to 26 s (bands at 209 k-points) on 16 vCPUs (Intel Xeon), summing to 63 s.", "Together these used 2.0 vCPU-hours."]}}